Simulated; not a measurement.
{"formula": "La3CrN5", "space_group": "I4/mcm", "property": "phonon spectrum", "method": {"name": "harmonic phonons by finite displacements in r²SCAN", "program": "Our DFT code for the forces and phonopy 4.13 for the interpolation, with our own scripts for the force constants and sums", "known_error": "In our tests of r²SCAN, 11 of 136 crystals with a measured structure had an imaginary mode, and in 7 crystals whose lowest mode was at 20i to 73i cm⁻¹, VASP's lay within 9 cm⁻¹ of it."}, "notes": ["The force constants are from frozen waves at 4 distinct wavevectors, on a superlattice that is at least 13 Å across.", "The LO–TO splitting is from Born charges and ε∞ found by perturbation theory in our DFT code with r²SCAN.", "The zone's boundary is listed only where a wave doubles the cell.", "The dispersion's lines are in the reciprocal axes of the conventional cell, and run from Γ up to the wave that doubles the primitive cell. A point with * is interpolated, which is least sure for the lowest branches, and can make a real mode imaginary. At ζ = 0 the longitudinal modes have their shift for that direction.", "A negative frequency is an imaginary one.", "Wavevectors q are in the reciprocal axes of the conventional cell."], "caution": "Some of these results are doubtful; see the notes after them.", "structure": {"cell": {"a": 6.866, "c": 11.27}, "sites": [["La", "4a", 0, 0, 0.25], ["La", "8h", 0.1749, 0.6749, 0], ["Cr", "4b", 0, 0.5, 0.25], ["N", "4c", 0, 0, 0], ["N", "16l", 0.1412, 0.6412, 0.3428]], "relaxed_in": "r²SCAN", "starting_structure": "a calculated one from the Alexandria database"}, "values": {"has_imaginary_modes": true, "most_imaginary_frequency_cm-1": -108, "most_imaginary_at": "q = (0, 0, 1)", "highest_frequency_cm-1": 898, "optical_frequencies_at_gamma_cm-1": [-61, 65, 73, 73, 86, 96, 96, 123, 125, 125, 138, 138, 138, 145, 153, 153, 164, 164, 171, 177, 187, 187, 198, 216, 227, 238, 261, 261, 263, 303, 303, 356, 366, 366, 394, 423, 423, 454, 454, 482, 499, 499, 507, 773, 773, 775, 786, 786, 791, 888, 890], "frequencies_at_zone_boundary_cm-1": {"q = (0, 0, 1)": [-108, 84, 84, 85, 86, 86, 87, 87, 92, 93, 120, 121, 121, 125, 125, 140, 143, 159, 159, 163, 163, 177, 177, 183, 192, 207, 257, 264, 264, 266, 288, 288, 306, 330, 349, 414, 417, 422, 422, 434, 434, 440, 440, 450, 485, 489, 750, 750, 779, 815, 815, 878, 890, 897], "q = (1/2, 1/2, 0)": [-63, 58, 68, 73, 79, 86, 103, 109, 110, 110, 111, 111, 122, 130, 136, 137, 141, 147, 154, 163, 167, 174, 181, 198, 204, 232, 238, 243, 245, 264, 271, 277, 324, 336, 366, 389, 390, 414, 414, 425, 431, 438, 450, 479, 482, 515, 747, 782, 782, 787, 823, 831, 889, 898], "q = (1/2, 0, 1/2)": [53, 53, 72, 72, 76, 76, 96, 96, 102, 102, 121, 121, 123, 123, 135, 135, 146, 146, 158, 158, 183, 183, 192, 192, 211, 211, 226, 226, 252, 252, 272, 272, 359, 359, 381, 381, 394, 394, 423, 423, 443, 443, 465, 465, 483, 483, 764, 764, 795, 795, 830, 830, 892, 892]}, "dispersion_cm-1": {"(ζ, 0, 0)": {"ζ = 0": [-61, 0, 0, 0, 65, 73, 73, 86, 96, 100, 123, 125, 125, 138, 138, 145, 150, 153, 164, 164, 171, 177, 183, 187, 198, 216, 217, 227, 238, 261, 261, 263, 303, 356, 360, 366, 394, 408, 423, 423, 454, 454, 482, 499, 500, 507, 773, 773, 775, 786, 791, 851, 888, 890], "ζ = 1/2*": [-65, 64, 73, 77, 77, 87, 90, 96, 102, 108, 118, 124, 127, 129, 130, 134, 135, 139, 168, 171, 175, 180, 192, 193, 199, 212, 212, 235, 250, 266, 268, 285, 343, 369, 371, 388, 394, 405, 418, 424, 445, 447, 450, 474, 483, 486, 758, 772, 782, 800, 830, 831, 888, 895], "ζ = 1": [-108, 84, 84, 85, 86, 86, 87, 87, 92, 93, 120, 121, 121, 125, 125, 140, 143, 159, 159, 163, 163, 177, 177, 183, 192, 207, 257, 264, 264, 266, 288, 288, 306, 330, 349, 414, 417, 422, 422, 434, 434, 440, 440, 450, 485, 489, 750, 750, 779, 815, 815, 878, 890, 897]}, "(ζ, ζ, 0)": {"ζ = 0": [-61, 0, 0, 0, 65, 73, 73, 86, 96, 100, 123, 125, 125, 138, 138, 145, 150, 153, 164, 164, 171, 177, 183, 187, 198, 216, 217, 227, 238, 261, 261, 263, 303, 356, 360, 366, 394, 408, 423, 423, 454, 454, 482, 499, 500, 507, 773, 773, 775, 786, 791, 851, 888, 890], "ζ = 1/4*": [-55, 48, 60, 72, 78, 78, 82, 92, 99, 102, 111, 120, 125, 135, 139, 143, 145, 151, 153, 158, 173, 185, 189, 196, 213, 220, 221, 235, 248, 252, 265, 274, 289, 352, 375, 376, 407, 411, 417, 423, 438, 457, 468, 474, 494, 509, 759, 778, 781, 787, 804, 845, 888, 894], "ζ = 1/2": [-63, 58, 68, 73, 79, 86, 103, 109, 110, 110, 111, 111, 122, 130, 136, 137, 141, 147, 154, 163, 167, 174, 181, 198, 204, 232, 238, 243, 245, 264, 271, 277, 324, 336, 366, 389, 390, 414, 414, 425, 431, 438, 450, 479, 482, 515, 747, 782, 782, 787, 823, 831, 889, 898]}, "(0, 0, ζ)": {"ζ = 0": [0, 0, 0, 65, 73, 73, 86, 93, 96, 96, 123, 125, 125, 138, 138, 138, 145, 153, 153, 164, 164, 171, 177, 187, 187, 216, 225, 238, 261, 261, 263, 303, 303, 351, 356, 366, 366, 394, 423, 423, 454, 456, 482, 499, 499, 507, 773, 773, 786, 786, 791, 872, 888, 890], "ζ = 1/2*": [51, 51, 51, 78, 80, 80, 85, 96, 96, 99, 112, 117, 117, 121, 140, 141, 141, 148, 148, 170, 170, 179, 179, 184, 189, 189, 246, 261, 264, 264, 276, 295, 295, 341, 353, 383, 383, 403, 430, 430, 438, 453, 479, 479, 483, 499, 757, 757, 785, 805, 805, 875, 890, 893], "ζ = 1": [-108, 84, 84, 85, 86, 86, 87, 87, 92, 93, 120, 121, 121, 125, 125, 140, 143, 159, 159, 163, 163, 177, 177, 183, 192, 207, 257, 264, 264, 266, 288, 288, 306, 330, 349, 414, 417, 422, 422, 434, 434, 440, 440, 450, 485, 489, 750, 750, 779, 815, 815, 878, 890, 897]}}, "density_of_states": {"bin_width_cm-1": 50, "percent_of_modes": [1, 13, 16, 13, 6, 7, 3, 6, 9, 7, 1, 0, 0, 0, 0, 6, 4, 4], "percent_imaginary": 1.2}, "mean_frequency_cm-1": null, "zero_point_energy_meV_per_atom": null, "vibrational_entropy_J_per_K_mol_atoms": null, "isochoric_heat_capacity_J_per_K_mol_atoms": null}, "ground_state": {"method": "r²SCAN", "program": "our DFT code", "energy_above_hull_meV_per_atom": 0, "magnetic_order": "none"}, "notes_on_the_results": {"notes": ["There are imaginary modes at 3 of the 4 wavevectors that were calculated. The lowest calculated mode is 108i cm⁻¹ at the zone-boundary point q = (0, 0, 1). It has 81% of its kinetic energy on N and 19% on La. N moves furthest. So the crystal would distort at 0 K, unless zero-point motion prevents it. Heat can make such a structure stable, which harmonic phonons can't show.", "The optical frequencies at Γ are without the shift of the longitudinal modes, which takes none above the highest.", "The sums over the modes don't count as values, since they need every mode to be real. With every imaginary mode, which is 1.2% of all, taken as a real one of the same size, the sums over the zone give a mean frequency of 320 cm⁻¹, a zero-point energy of 59.5 meV per atom, and at 298 K an entropy of 24.7 and a heat capacity of 19.8 J/(K·mol of atoms). The lowest gap in the spectrum runs from 515 to 747 cm⁻¹.", "The remaining notes are on the crystal's structure and ground state.", "At its size, the gap in r²SCAN is typically 20 to 40% too narrow, by our tests, and can be under half the real one."]}, "run_times": {"this_property": ["Our DFT code, r²SCAN single point (18 atoms, 6×6×6 k-mesh): 25 s on 4 vCPUs (AMD EPYC).", "Our DFT code, r²SCAN single point, 41 runs: from 28 s (18 atoms, 6×6×6 k-mesh) to 2.1 min (36 atoms, 108 k-points) on 16 vCPUs (AMD EPYC), summing to 49 min.", "Our DFT code, r²SCAN DFPT permittivity and Born charges with their ground state (18 atoms, 144 k-points, further k-points of its own for the field's response): 53 s on 16 vCPUs (AMD EPYC).", "phonopy, phonon spectrum and thermal properties from given force constants (18 atoms): 6 s on 4 vCPUs (AMD EPYC).", "phonopy, phonon density of states from given force constants (18 atoms): 3 s on 4 vCPUs (AMD EPYC).", "phonopy, phonon dispersion from given force constants (18 atoms): 3 s on 4 vCPUs (AMD EPYC).", "Together these used 13 vCPU-hours."]}}